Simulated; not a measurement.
{"formula": "Ru3Rh2Pt", "space_group": "C2/m", "property": "band gap", "method": {"name": "HSE06, without phonons or spin–orbit coupling", "program": "dft", "known_error": "In our tests HSE06 closed several narrow gaps, of up to 0.3 eV, and an optical one of 0.75 eV. A zero can also be false where the real crystal has a lower symmetry."}, "structure": {"cell": {"a": 11.417, "b": 3.803, "c": 8.553, "beta": 116.4}, "sites": [["Ru", "4i", 0.0419, 0, 0.3799], ["Ru", "4i", 0.2891, 0, 0.6185], ["Ru", "4i", 0.3778, 0, 0.38], ["Rh", "4i", 0.2052, 0, 0.8689], ["Rh", "4i", 0.459, 0, 0.1322], ["Pt", "4i", 0.1272, 0, 0.1289]], "relaxed_in": "r²SCAN", "starting_structure": "a calculated one from the Alexandria database"}, "values": {"band_gap_eV": 0.0, "band_gap_with_spin_orbit_eV": null}, "ground_state": {"method": "r²SCAN", "program": "dft", "energy_above_hull_meV_per_atom": 26, "band_gap_eV": 0.0, "band_gap_with_spin_orbit_eV": 0.0, "magnetic_order": "none"}, "notes_on_the_results": {"notes": ["HSE06 with spin–orbit coupling wasn't run, since so plain a metal would have no gap with it either."]}, "run_times": {"this_property": ["HSE06 single point with band energies (12 atoms, 108 k-points, bands at 13 k-points): 75 s on 16 vCPUs (Intel Xeon)."]}}